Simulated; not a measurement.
{"formula": "Ag2AsPSe4", "space_group": "P1", "property": "surface energy and band edges", "of": {"face": "(1 -1 0)", "terminations": ["Ag, with Se at 0.79 Å beneath it as cut", "Ag, with Se at 0.72 Å beneath it as cut"]}, "method": {"name": "r²SCAN+rVV10 on a slab, with HSE06 for the band edges that are marked so", "program": "dft", "known_error": "In our tests on ten faces, ionisation energies were on average 0.4 eV off in HSE06 and 0.8 in r²SCAN, and up to 1.1 and 1.7 too low (MgO), and seven faces' affinities 0.3 and 0.4 eV off on average, and up to 0.9 and 1.2; the surface energy is untested."}, "notes": ["The band edges are the crystal's own, and leave out the face's states in the gap, which either side may hold.", "The cut isn't flat, but goes round some atoms.", "The slab's two sides differ, so its energy and stress are their means, and any pair of numbers is in the order of the terminations.", "The slab is bare and stoichiometric. A learned potential (PET-OMat) chose its cut and starting positions, from which r²SCAN+rVV10 relaxed it, with its middle held. A reconstruction may have been missed.", "The remaining notes are on the crystal's structure and ground state.", "r²SCAN+rVV10 puts Cu's and Ag's filled d levels too high, so such a compound's gap is typically 0.6 to 1.1 eV too narrow, and can close."], "caution": "Some of these results are doubtful; see the notes after them.", "values": {"mean_surface_energy_J_per_m2": 0.48, "ionisation_energy_eV": [5.68, 5.82], "electron_affinity_eV": [4.04, 4.19], "ionisation_energy_hse06_eV": [5.95, 6.13], "electron_affinity_hse06_eV": [3.75, 3.93], "empty_surface_states_below_conduction_bottom_eV": 0.29, "mean_tensile_surface_stress_averaged_over_directions_N_per_m": 0.5, "outer_atoms_move_out_from_slab_middle_A": [{"Ag": -0.67}, {"Ag": -0.7}]}, "structure": {"cell": {"a": 5.795, "b": 5.79, "c": 6.183, "alpha": 90.95, "beta": 91.35, "gamma": 99.41}, "sites": [["Ag", "1a", 0, 0, 0], ["Ag", "1a", -0.0169, 1.0108, 0.4965], ["As", "1a", 0.3582, 0.618, 0.8109], ["P", "1a", 0.5884, 0.3524, 0.3123], ["Se", "1a", 0.2408, 0.4038, 0.1378], ["Se", "1a", 0.3958, 0.2453, 0.6279], ["Se", "1a", 0.6195, 0.9776, 0.2375], ["Se", "1a", 0.9596, 0.6384, 0.7433]], "relaxed_in": "r²SCAN+rVV10", "starting_structure": "a calculated one from the Alexandria database", "slab": {"atoms": 40, "thickness_A": 22.1, "surface_cell": {"a": 6.18, "b": 7.49, "gamma": 88.2}}}, "ground_state": {"method": "r²SCAN+rVV10", "program": "dft", "energy_above_hull_meV_per_atom": 87, "magnetic_order": "none"}, "notes_on_the_results": {"notes": ["Relaxing moves Se atoms by up to 1.6 Å, so the values are of a face that has rearranged, and may no longer end as it was cut.", "The cut breaks 4.3 Ag–Se (2.58 to 2.60 Å), 2.2 As–Se (2.46 Å) and 2.2 P–Se (2.33 Å) bonds per nm², besides 4.3 Ag–Ag (3.07 to 3.11 Å) and 4.3 Ag–Se (3.40 to 3.44 Å) contacts, for the two new faces together.", "Another cut of this face gives 0.39 J/m², as the mean of its two sides."]}, "run_times": {"this_property": ["The learned potential PET-OMat, first guess at the structure, which DFT may not use (8 atoms): 12 s on 4 vCPUs (AMD EPYC).", "The learned potential PET-OMat, screening and relaxations of candidate slabs, 6 runs (at most 128 atoms): from 43 s (1 face) to 6.2 min (13 faces) on 16 vCPUs, summing to 12 min.", "r²SCAN+rVV10 single point, 43 runs: from 10 s (16 atoms, 36 k-points) to 10 min (80 atoms, 35 k-points, cell with vacuum) on 16 vCPUs, summing to 95 min.", "r²SCAN+rVV10 single point, 8 runs: from 17 s (8 atoms, 4×4×4 k-mesh) to 41 s (24 atoms, 4 k-points, cell with vacuum) on 4 vCPUs (Intel Xeon), summing to 3.9 min.", "r²SCAN+rVV10 relaxation in a fixed cell, 7 runs (cell with vacuum): from 40 s (24 atoms, 6 k-points, 7 steps) to 2.6 min (40 atoms, 9 k-points, 9 steps) on 16 vCPUs (Intel Xeon), summing to 11 min.", "r²SCAN+rVV10 single point with band energies, 3 runs (40 atoms, cell with vacuum): from 2.0 min to 2.7 min (both of those: 12 k-points, bands at 20 k-points) on 16 vCPUs (Intel Xeon), summing to 7.3 min.", "r²SCAN+rVV10 single point with band energies, 2 runs (8 atoms, 48 k-points, bands at 1 k-point): 19 s each on 4 vCPUs (Intel Xeon).", "HSE06 single point with band energies (8 atoms, 48 k-points, bands at 10 k-points): 40 s on 16 vCPUs (Intel Xeon).", "HSE06 single point, 3 runs (24 atoms, cell with vacuum): from 55 s (4 k-points) to 84 s (6 k-points) on 16 vCPUs (Intel Xeon), summing to 3.4 min.", "Together these used 35 vCPU-hours.", "These runs were for 11 cuts of its faces together."]}}